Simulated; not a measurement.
{"formula": "LaMgNiAl", "space_group": "Amm2", "property": "orbital make-up of the electronic states", "method": {"name": "r²SCAN, with Löwdin's projections of the states", "program": "our DFT code", "known_error": "In our tests on 61 crystals, our DFT code and VASP agreed within 0.05 eV on a centre and 1 point on a share nine times in ten, but another choice of orbitals often changes a share by 10 to 60% of itself, and typically moves a centre by 0.1 eV, or by 0.3 for an early metal's d and 0.7 for a metal's p."}, "notes": ["Our DFT code projects the states on free atoms' orbitals, made orthogonal by Löwdin's method, and our own script averages over energy, so counts and shares are approximate.", "A shell's centre is the mean energy of the middle 80% of its filled states, over all its element's atoms, and its marks are the means around their 10% and 90% points. Its count includes its share of the bonds, so a formally empty shell has one too.", "Energies are from the Fermi level, and states are counted down to −12 eV, or −17 for La 5d and Al 3p. A shell may have gaps between its marks, so its centre is a mean and needn't be a level. Weight in a distant band can pull a mark far out, and the centre too.", "Densities of states are of both spins, and are converged to about 5%, except beside narrow peaks and in dips. Those at the Fermi level are averaged over about 0.1 eV, so beside a steep edge they take in its tail.", "The rest of the states lies in shells that aren't named, such as most elements' outer s, or in no orbital, as between the atoms. Most metals' empty p shells aren't projected on, so their neighbours' counts and shares take in part of that weight.", "The d shell of La is wide enough to take in part of the neighbours' states, so its weight in the filled states and at the Fermi level can be too high.", "The f shell of La is empty in the free atom, so its count is mixed in from other states, and its weight in the filled states and at the Fermi level depends much on the projection."], "structure": {"cell": {"a": 7.527, "b": 4.347, "c": 10.005}, "sites": [["La", "2a", 0, 0, 0], ["La", "2b", 0.5, 0, 0.1074], ["Mg", "4c", 0.1992, 0, 0.7182], ["Ni", "2a", 0, 0, 0.2866], ["Ni", "2b", 0.5, 0, 0.8561], ["Al", "4c", 0.3089, 0, 0.3965]], "relaxed_in": "r²SCAN", "starting_structure": "a calculated one from the Open Quantum Materials Database"}, "values": {"filled_shells": {"La 5d": {"electrons_per_atom": 2.6, "centre_eV": -2.28, "lower_mark_eV": -4.9, "upper_mark_eV": -0.4}, "La 4f": {"electrons_per_atom": 0.2, "centre_eV": -1.6, "lower_mark_eV": -3.1, "upper_mark_eV": -0.4}, "Ni 3d": {"electrons_per_atom": 8.9, "centre_eV": -2.09, "lower_mark_eV": -2.8, "upper_mark_eV": -1.3}, "Al 3p": {"electrons_per_atom": 2.5, "centre_eV": -2.43, "lower_mark_eV": -5.0, "upper_mark_eV": -0.7}}, "states_at_the_fermi_level_per_eV_per_atom": 0.43, "mean_states_per_eV_per_atom_in_ranges_from_the_fermi_level": {"−1.5 to 0 eV": 0.61, "−0.3 to 0 eV": 0.36, "0 to 0.3 eV": 0.54, "0 to 1.5 eV": 0.69}, "shares_at_the_fermi_level_percent": {"La 5d": 45, "Al 3p": 14, "Ni 3d": 13, "La 4f": 4, "the rest": 25}, "states_at_the_fermi_level_per_eV_per_atom_of_its_element": {"La 5d": 0.79, "La 4f": 0.066, "Ni 3d": 0.22, "Al 3p": 0.24}}, "ground_state": {"method": "r²SCAN", "program": "our DFT code", "energy_above_hull_meV_per_atom": 34, "magnetic_order": "none"}, "notes_on_the_results": {"notes": ["Within 1.5 eV of the Fermi level the density of states, per eV and atom and averaged over about 0.1 eV, is highest (0.99) at −1.40 eV. Within 1.5 eV of the Fermi level it is lowest (0.33) at −0.25 eV."]}, "run_times": {"this_property": ["Our DFT code, r²SCAN single point with density of states (8 atoms, 405 k-points, 2,601-point k-mesh for the density of states): 29 s on 16 vCPUs (AMD EPYC)."]}}